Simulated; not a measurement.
{"formula": "ZnTi(SO4)3", "space_group": "R3c", "property": "orbital make-up of the electronic states", "method": {"name": "r²SCAN, with Löwdin's projections of the states", "program": "our DFT code", "known_error": "In our tests on 61 crystals, our DFT code and VASP agreed within 0.05 eV on a centre and 1 point on a share nine times in ten, but another choice of orbitals often changes a share by 10 to 60% of itself, and typically moves a centre by 0.1 eV, or by 0.3 for an early metal's d and 0.7 for a metal's p."}, "notes": ["Our DFT code projects the states on free atoms' orbitals, made orthogonal by Löwdin's method, and our own script averages over energy, so counts and shares are approximate.", "A shell's centre is the mean energy of the middle 80% of its filled states, over all its element's atoms, and its marks are the means around their 10% and 90% points. Its count includes its share of the bonds, so a formally empty shell has one too.", "What a shell has below the lowest energy that is counted, as in the 2s bands of N, O and F, is left out, so its count can be short.", "In our tests against measurement (in arXiv:1505.05245 and arXiv:2007.11150), r²SCAN put the d states of Zn and Cd 1.6 to 3.2 eV too high.", "Energies are from the valence-band top, and states are counted down to −12 eV, or −17 for Zn 3d. A shell may have gaps between its marks, so its centre is a mean and needn't be a level. Weight in a distant band can pull a mark far out, and the centre too.", "The shares of the highest filled and the lowest empty state are means over any states that are degenerate with them. Those within 0.3 eV can differ, since a flatter band nearby can outweigh that state.", "The rest of the states lies in shells that aren't named, such as most elements' outer s, or in no orbital, as between the atoms. Most metals' empty p shells aren't projected on, so their neighbours' counts and shares take in part of that weight.", "The remaining notes are on the crystal's structure and ground state.", "The gap in r²SCAN is typically 20 to 30% too narrow, by our tests."], "caution": "The crystal's structure or ground state is in some doubt; see the notes after the results.", "structure": {"cell": {"a": 8.233, "c": 23.544}, "sites": [["Zn", "6a", 0, 0, 0.0058], ["Ti", "6a", 0, 0, 0.2018], ["S", "18b", -0.0035, 0.2861, 0.1033], ["O", "18b", 0.0785, 0.2272, 0.0591], ["O", "18b", 0.0653, 0.2146, 0.7492], ["O", "18b", 0.1208, 0.4772, 0.1209], ["O", "18b", 0.1785, 0.4498, 0.8199]], "relaxed_in": "r²SCAN", "starting_structure": "a calculated one from the Materials Project"}, "values": {"filled_shells": {"Zn 3d": {"electrons_per_atom": 10.0, "centre_eV": -3.46, "lower_mark_eV": -5.2, "upper_mark_eV": -1.8}, "Ti 3d": {"electrons_per_atom": 2.0, "centre_eV": -4.23, "lower_mark_eV": -8.8, "upper_mark_eV": -1.0}, "S 3p": {"electrons_per_atom": 1.2, "centre_eV": -6.28, "lower_mark_eV": -7.5, "upper_mark_eV": -2.8}, "O 2p": {"electrons_per_atom": 4.9, "centre_eV": -3.07, "lower_mark_eV": -7.4, "upper_mark_eV": -0.4}}, "shares_within_0.3_eV_of_the_valence_band_top_percent": {"O 2p": 93, "Zn 3d": 5, "the rest": 1}, "shares_within_0.3_eV_of_the_conduction_band_bottom_percent": {"Ti 3d": 79, "O 2p": 16, "S 3p": 1, "the rest": 3}, "shares_of_the_highest_filled_state_percent": {"O 2p": 94, "Zn 3d": 5, "the rest": 1}, "shares_of_the_lowest_empty_state_percent": {"Ti 3d": 81, "O 2p": 13, "S 3p": 2, "the rest": 4}}, "ground_state": {"method": "r²SCAN", "program": "our DFT code", "energy_above_hull_meV_per_atom": 0, "magnetic_order": "none"}, "notes_on_the_results": {"notes": ["The remaining notes are on the crystal's structure and ground state.", "The crystal's relaxation moved far from the starting structure."]}, "run_times": {"this_property": ["Our DFT code, r²SCAN single point with density of states (34 atoms, 4×4×4 k-mesh, 8×8×8 k-mesh for the density of states): 83 s on 16 vCPUs (AMD EPYC)."]}}